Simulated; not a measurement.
{"material": "amorphous Hf₉₂Si₈ oxynitride with 16% N", "nominal_atomic_percent": {"Hf": 32.26, "N": 10.39, "O": 54.55, "Si": 2.81}, "how_its_cells_were_made": "The learned potential PET-MAD-S 1.6 cooled 6 melts of about 97 atoms (starting temperature 4300 to 4500 K) at 94 to 98 K/ps, with its pressure corrected to DFT's, to 45% of their starting temperature, and then to 300 K in a few ps. VASP, in r²SCAN+rVV10 without spin, then relaxed each glass's atoms and volume at 0 K. Springs kept the hot anions from pairing. So fast a quench leaves more disorder than a real glass has, and the composition may really crystallise or unmix.", "cell": "Number 1 of 6. One cell's values scatter about the glass's.", "atoms_in_the_cell": {"Hf": 31, "N": 10, "O": 53, "Si": 3}, "structure": {"method": "A learned potential's quench, last relaxed in r²SCAN+rVV10 by our DFT code.", "cubic_cell_side_angstrom": 10.63, "positions_angstrom": {"Hf": [[8.73, 7.09, 10.35], [4.44, 2.61, 8.15], [10.0, 8.37, 5.56], [9.55, 5.56, 7.13], [9.41, 5.78, 3.49], [0.62, 2.76, 9.67], [0.0, 2.77, 5.66], [3.02, 0.02, 9.81], [2.87, 7.8, 7.14], [3.73, 3.65, 4.32], [7.44, 0.55, 6.43], [6.32, 9.37, 1.59], [6.71, 0.79, 9.59], [6.02, 5.02, 9.84], [7.45, 3.63, 5.19], [1.42, 4.66, 1.87], [4.22, 2.32, 1.28], [9.3, 1.12, 1.24], [3.02, 9.21, 4.12], [0.82, 7.83, 9.35], [6.47, 6.3, 6.59], [5.82, 5.76, 3.08], [0.3, 8.36, 2.56], [1.51, 1.24, 2.66], [2.7, 0.81, 6.18], [8.26, 3.06, 8.43], [10.2, 10.46, 8.12], [8.25, 4.2, 1.27], [5.62, 8.23, 9.13], [3.61, 7.74, 0.85], [2.87, 5.01, 9.64]], "N": [[2.79, 8.62, 9.54], [9.39, 7.8, 3.76], [7.64, 4.62, 7.13], [1.09, 4.45, 10.5], [6.83, 1.64, 4.69], [7.62, 4.7, 3.45], [8.55, 0.98, 8.53], [2.78, 0.57, 4.14], [0.97, 6.22, 3.26], [2.63, 3.06, 2.57]], "O": [[5.33, 7.48, 1.95], [8.78, 2.27, 6.24], [6.3, 1.9, 7.55], [2.5, 3.08, 8.79], [3.91, 5.35, 3.38], [2.8, 7.0, 5.28], [6.31, 4.98, 1.22], [9.15, 2.72, 10.46], [5.31, 3.0, 2.97], [3.26, 9.5, 6.14], [0.11, 2.01, 3.93], [5.69, 0.8, 2.02], [5.64, 4.72, 5.26], [3.76, 2.55, 6.15], [2.88, 0.8, 1.07], [9.59, 4.5, 5.23], [10.08, 4.23, 2.22], [3.56, 0.66, 7.99], [10.23, 3.68, 7.98], [0.01, 7.72, 0.6], [10.51, 10.38, 2.14], [6.33, 9.94, 8.38], [2.42, 8.67, 2.22], [7.1, 8.2, 0.07], [6.89, 6.74, 8.65], [4.74, 4.61, 8.24], [6.66, 2.99, 9.76], [0.97, 8.99, 4.47], [4.85, 7.48, 7.33], [7.74, 0.04, 0.54], [4.83, 9.47, 0.14], [2.05, 6.35, 8.33], [1.86, 4.38, 5.15], [4.27, 3.92, 0.1], [10.02, 6.46, 8.83], [7.87, 2.22, 2.2], [9.66, 8.96, 9.3], [4.63, 6.57, 10.04], [8.43, 7.08, 6.39], [6.59, 9.5, 5.8], [2.57, 6.11, 0.85], [7.4, 9.34, 3.23], [9.23, 10.08, 6.32], [0.88, 8.76, 7.43], [0.84, 1.26, 6.73], [1.07, 0.56, 9.39], [8.71, 6.25, 1.54], [6.29, 7.2, 4.61], [4.72, 1.41, 9.98], [8.15, 5.05, 9.99], [0.4, 6.5, 5.93], [4.97, 9.29, 3.67], [0.51, 1.97, 0.97]], "Si": [[6.36, 8.84, 4.38], [1.57, 5.99, 4.82], [6.48, 1.79, 3.09]]}}, "density": {"method": "The volume that VASP's r²SCAN+rVV10 gave after the learned potential's quench.", "known_error": "It was 4% from the measured density (root mean square) in 45 oxide glasses and dense films.", "g_per_cm3": 9.13}, "thermal_conductivity": {"method": "Calculated by the harmonic theory of Allen and Feldman, in r²SCAN+rVV10 without spin, by our plane-wave PAW DFT code. That relaxed the cell's atoms again at its volume, to 0.003 eV/Å, and found its force constants by perturbation theory, at 500 eV and Γ. They were interpolated to 4×4×4 wavevectors, with the long-ranged forces of the Born charges. A mode's diffusivity sums its couplings to the others by the heat flux, and we gave that sum's delta function a Gaussian's standard deviation of 1.2 meV, which is four spacings of the lower half of the modes. The modes have Bose–Einstein statistics, and the structure is frozen at every temperature. Anharmonicity, the long free paths of sound waves, any electrons' heat and a film's interfaces are left out.", "known_error": "It usually reads low, and it failed its check on films. For about 55 bulk oxide glasses at room temperature, it gave a median 0.8 of the measured value, and 0.65 to 1.1 for eight in ten. About a quarter of those were measured as diffusivities, which we multiplied by our own heat capacities. For 19 oxide and nitride films the median was 0.8 too, but that range was 0.5 to 1.6, and it predicted the changes between one laboratory's films no better than assuming none. In–Zn and In–Ga–Zn oxides read 0.45 to 0.75, and no oxide of Hf or Zr could be checked. Other temperatures are nearly unchecked, and the cold values can be much lower still, as Si₃N₄'s was at 100 K.", "cautions": ["Some of these results are doubtful; see the notes after them."], "at_300_k_w_per_m_k": 0.793, "along_x_y_and_z_at_300_k_w_per_m_k": [0.741, 0.812, 0.825], "by_temperature_w_per_m_k": {"100 K": 0.408, "150 K": 0.548, "200 K": 0.656, "250 K": 0.735, "300 K": 0.793, "400 K": 0.866, "500 K": 0.907, "600 K": 0.932}, "notes_on_the_results": {"cautions": ["In this cell, some interpolated modes away from Γ are imaginary, and are left out."]}}, "dielectric_response": {"method": "Perturbation theory in r²SCAN+rVV10 by our DFT code, on a shifted 2×2×2 mesh, with the ions' part from the harmonic modes at Γ. One soft mode can dominate that part in a cell.", "known_error": "These weren't themselves checked against measurements. In 356 oxide cells both constants were a median 2% above those of a method in VASP, whose static constant erred by about 25% against measured oxides. That one was 1.6 to 1.8 times too high for five of nine films with much La or Zr, and only 0.4 to 0.6 of the four highest measured constants, those of Nb₂O₅, SrTa₂O₆, LaLuO₃ and a bismuth borate.", "electronic_dielectric_constant": 4.72, "static_dielectric_constant": 23.8, "mean_born_charges_e": {"Hf": 4.95, "N": -3.04, "O": -2.52, "Si": 3.61}}, "run_times": ["r²SCAN+rVV10 relaxation, perturbation theory with a field and Allen–Feldman sums in our DFT code (97 atoms): 755 s on 16 vCPUs (AMD EPYC)."]}